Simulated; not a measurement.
{"formula": "La3Te5", "space_group": "P6_3/mcm", "property": "band gap", "method": {"name": "HSE06, without phonons or spin–orbit coupling, but for the values that name the coupling", "program": "dft", "known_error": "In our tests HSE06 closed several narrow gaps, of up to 0.3 eV, and an optical one of 0.75 eV. A zero can also be false where the real crystal has a lower symmetry."}, "notes": ["The calculation keeps the crystal's symmetry, so it could miss a gap that needs orbitals or charges to order, or atoms to pair."], "values": {"band_gap_eV": 0.0, "band_gap_with_spin_orbit_eV": 0.0}, "structure": {"cell": {"a": 9.691, "c": 6.429}, "sites": [["La", "6g", 0.371, 0, 0.25], ["Te", "4d", "1/3", "2/3", 0], ["Te", "6g", 0.7264, 0, 0.25]], "relaxed_in": "r²SCAN+rVV10", "starting_structure": "a calculated one from the Alexandria database"}, "ground_state": {"method": "r²SCAN+rVV10", "program": "dft", "energy_above_hull_meV_per_atom": 38, "band_gap_eV": 0.0, "band_gap_with_spin_orbit_eV": 0.0, "magnetic_order": "none"}, "notes_on_the_results": {"notes": ["When HSE06 is made self-consistent with spin–orbit coupling, there is still no gap."]}, "run_times": {"this_property": ["HSE06 single point with band energies (16 atoms, 45 k-points, bands at 6 k-points): 61 s on 16 vCPUs (AMD EPYC).", "r²SCAN+SOC single point with band energies (16 atoms, 80 k-points, with a search for the band edges over many further k-points): 65 s on 16 vCPUs (Intel Xeon).", "HSE06+SOC single point with band energies (16 atoms, 45 k-points, bands at 2 k-points): 30 min on 8 vCPUs (Intel Xeon).", "r²SCAN single point, 2 runs (16 atoms): 13 s (36 k-points) and 36 s (200 k-points) on 4 vCPUs (Intel Xeon).", "r²SCAN single point with band energies (16 atoms, 96 k-points, bands at 68 k-points): 15 s on 16 vCPUs (AMD EPYC).", "Together these used 4.7 vCPU-hours."]}}